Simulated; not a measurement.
{"formula": "La2CoSe", "space_group": "Cmcm", "property": "altermagnetism and spin splitting", "method": {"name": "r²SCAN+rVV10", "program": "dft", "known_error": "Its classing of a given order agreed with a second analysis for all 137 antiferromagnets in our tests, so it is as sure as the calculated order and structure."}, "notes": ["The remaining notes are on the crystal's structure and ground state.", "r²SCAN+rVV10 can give a metal moments that are too large, or that the real one lacks, and can choose the wrong order."], "caution": "The crystal's structure or ground state is in some doubt; see the notes after the results.", "structure": {"cell": {"a": 4.255, "b": 24.508, "c": 4.186}, "sites": [["La", "4c", 0, 0.0638, 0.25], ["La", "4c", 0, 0.313, 0.25], ["Co", "4c", 0, 0.48, 0.25], ["Se", "4c", 0, 0.1897, 0.25]], "relaxed_in": "r²SCAN+rVV10", "starting_structure": "a calculated one from the Alexandria database"}, "values": {"is_altermagnet": false, "largest_spin_moment_within_a_sphere_μB": 1.67}, "ground_state": {"method": "r²SCAN+rVV10", "program": "dft", "energy_above_hull_meV_per_atom": 98, "magnetic_order": "antiferromagnetic"}, "notes_on_the_results": {"notes": ["In the calculated order, spins are parallel out to 4.19 Å, and opposed in all of the Co–Co pairs at 4.25 Å and in all at 4.84 Å. The real crystal's pattern can be another.", "It isn't an altermagnet, since a translation takes one spin's atoms to the other's, which makes the two spins' bands the same at every k-point. None of the orders that were searched is one.", "The remaining notes are on the crystal's structure and ground state.", "In its magnetic order, a distortion shifts atoms by up to 0.01 Å, which is averaged out in the structure that is given."]}}